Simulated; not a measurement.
{"formula": "Sr2CaPbSe4", "space_group": "P2/m", "property": "refractive index and optical absorption", "method": {"name": "r²SCAN with spin–orbit coupling, by independent particles, with the shift that would give HSE06's gap without the coupling, and without excitons, local fields or phonons", "program": "dft", "known_error": "In our tests it missed 15 measured gaps of compounds of Tl, Pb or Bi by 0.4 eV on average, mostly too low, and eight refractive indices were 4% too high."}, "notes": ["Each transition is smeared by 0.1 eV, which limits how well an onset is placed.", "The remaining notes are on the crystal's structure and ground state.", "The gap in r²SCAN+rVV10 is typically 20 to 30% too narrow, by our tests.", "With spin–orbit coupling a gap in r²SCAN+rVV10 is usually too narrow, so it needn't be nearer the real one than the gap without."], "values": {"refractive_index_at_long_wavelengths": 2.52, "electronic_permittivity": 6.37, "refractive_index_at_589_nm": 2.76, "refractive_index_at_589_nm_by_polarisation": {"along a": 2.72, "perpendicular to the ab plane": 2.77, "along b": 2.8}, "birefringence_at_long_wavelengths": 0.039, "birefringence_at_589_nm": 0.081, "abbe_number": null, "onset_of_direct_absorption_at_1_per_μm_eV": 2.6, "onset_above_band_gap_eV": 0.05, "onset_of_direct_absorption_at_10_per_μm_eV": 3.09, "direct_absorption_at_589_nm_per_μm": 0, "efficiency_of_an_ideal_solar_cell_0.5_μm_thick_by_direct_absorption_percent": 10.4}, "structure": {"cell": {"a": 7.509, "b": 4.343, "c": 7.544, "beta": 109.44}, "sites": [["Sr", "1a", 0, 0, 0], ["Sr", "1f", 0, 0.5, 0.5], ["Ca", "1e", 0.5, 0.5, 0], ["Pb", "1g", 0.5, 0, 0.5], ["Se", "2m", 0.2589, 0, 0.7588], ["Se", "2n", 0.2547, 0.5, 0.2452]], "relaxed_in": "r²SCAN+rVV10", "starting_structure": "a calculated one from the Alexandria database"}, "ground_state": {"method": "r²SCAN+rVV10", "program": "dft", "energy_above_hull_meV_per_atom": 21, "magnetic_order": "none"}, "notes_on_the_results": {"notes": ["Every transition is moved up by 0.26 eV, which without the coupling would make the least direct gap 2.97 eV, as in HSE06. The coupling narrows r²SCAN's least direct gap by 0.41 eV, to 2.30 eV, which the shift makes 2.56 eV. It narrows r²SCAN's band gap by 0.34 eV, and the same change turns the 2.88 eV in HSE06 into 2.55 eV.", "Some polarisation reaches 1 per μm at 2.56 eV, and at 2.75 eV all of them do, a spread of 0.19 eV. The first polarisation lies along b and the last at 34° from a, 90° apart.", "Up to 10 eV, the mean ε₂, smoothed by 0.1 eV, has a peak of 11 at 5.1 eV.", "The mean index rises by 0.2839 from 656 to 486 nm, for an Abbe number of 6.2, which doesn't count, since the crystal absorbs at or near those wavelengths.", "Sunlight (AM1.5G) offers 5.7 mA/cm² above the band gap of 2.55 eV, of which a film 500 nm thick on a mirror, with no reflection at its front, absorbs 5.1. With only the radiative loss of a perfect absorber with that gap, a film's efficiency would be 10.4%.", "Without the coupling, by the same functional and shift, absorption would reach 1 per μm at 3.09 eV, which is 0.21 eV above its band gap of 2.88 eV; the spread between polarisations would be 0.47 eV; the index at 589 nm would be 2.66; the Abbe number would be 10.3; a film's efficiency would be 3.6%."]}, "run_times": {"this_property": ["r²SCAN single point, 2 runs (8 atoms): 11 s (48 k-points) and 17 s (168 k-points) on 4 vCPUs (Intel Xeon).", "r²SCAN single point with band energies, 2 runs (8 atoms, 48 k-points): 16 s (bands at 51 k-points) and 33 s (bands at 109 k-points) on 4 vCPUs (Intel Xeon).", "HSE06 single point with band energies (8 atoms, 48 k-points, bands at 7 k-points): 23 s on 16 vCPUs (Intel Xeon).", "r²SCAN+SOC single point with band energies (8 atoms, 48 k-points, with a search for the band edges over many further k-points): 14 s on 16 vCPUs (Intel Xeon).", "r²SCAN+SOC single point with independent-particle optics (8 atoms, 54 k-points, 1,458-point k-mesh for the optics, 222 bands): 13 min on 16 vCPUs (Intel Xeon).", "r²SCAN single point with independent-particle optics (8 atoms, 54 k-points, 1,458-point k-mesh for the optics, 111 bands): 98 s on 16 vCPUs (Intel Xeon).", "r²SCAN single point with independent-particle optics (8 atoms, 80 k-points, 111 bands, k·p interpolation between the k-points): 93 s on 4 vCPUs (Intel Xeon).", "Together these used 4.2 vCPU-hours."]}}